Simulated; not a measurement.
{"material": "NbCrN on c-BN(110)", "family": "contacts to nitride semiconductors", "design": {"semiconductor": "c-BN", "face": "(110)", "contact": "NbCrN"}, "name": "NbCrN on c-BN(110)", "semiconductor": "c-BN", "semiconductor_face": "(110)", "contact": "NbCrN", "contact_structure": "relaxed from COD 1528599", "contact_space_group": "P4/nmm", "spin": "none, so any magnetic order is left out", "terminating_element": null, "segregated_element": null, "method": "Periodic cells of alternating semiconductor and contact, each with two interfaces and its own orientation of the contact, which takes the strain. The learned potential PET-MAD chose each cell's endings and arrangement. Our DFT code then relaxed all but the semiconductor's middle in r²SCAN (PAW, 480 eV). A barrier joins r²SCAN's Fermi level to the bulk's HSE06 band edges through the electrostatic potential in that middle, with spin–orbit coupling in the valence edge. It and the interface energy are means of the cell's two interfaces. The interface energy is against the bulk semiconductor and the strained contact, whose strain energy is the learned potential's, at the chemical potentials given, which are in the middle of any range that is left free, and against the pure element for any added atoms. That with no reservoir has each cell at the potentials that favour it least, of those that the two crystals allow. A relaxation has settled once its forces are under 0.12 eV/Å and the next step promises under 0.03 eV, or once they are under 0.35 eV/Å and two steps have gained under 0.03 eV.", "check_against_measurements": {"summary": "This method failed its comparison with measurements on such contacts. Against published electron barriers of 13 contacts on GaN and AlN, it was 1.16 eV off (root mean square), though studies of n-type and p-type layers differ by more than that among themselves. Within one study, the difference between two contacts was 1.00 eV off, which is worse than the 0.42 eV of predicting none. AlGaN₂, BN, most compounds and interface energies are unchecked. That comparison came before the search was made to favour stoichiometric faces, and a rerun of most of its cases was still worse than predicting none. The calculated gaps of GaN and AlN are 3.15 and 5.61 eV, against a measured 3.43 (Liu et al., MRS Proceedings) and 6.02 (Physical Review B 82, 075208, 2010). So these values are this method's, and aren't known to be a real contact's.", "properties": {}}, "notes": ["every interface is clean and at 0 K; the search lets the outer 3 to 4 Å of each crystal mix, which for a reactive metal can take up most or all of the contact, as that may be only 11 Å thick", "the search is short and can miss the lowest arrangement, and the barriers have no image lowering or band bending", "the k-mesh is shifted to leave out the zone's centre, so states at a band's very edge aren't sampled; a negative barrier means that the Fermi level lies in the band, and its size is rough", "VASP supplied the band edges' small steps from the k-mesh to the true extrema, and the spin–orbit shift"], "electron_barrier_eV": 3.13, "hole_barrier_eV": 2.66, "hse06_band_gap_eV": 5.78, "interface_energy_J_per_m2": 2.8, "interface_energy_with_no_reservoir_J_per_m2": 3.98, "values_are": "means over the cells", "cells_without_a_result": 0, "barrier_standard_error_eV": 0.16, "barrier_standard_error_is": "from the 0.27 eV by which such a contact's cells usually scatter", "chemical_potentials_against_the_elements_eV": {"B": -1.32, "N": -1.32, "Nb": -0.68, "Cr": -0.68}, "cells": [{"contact_face": "(001)", "contact_strains_percent": [4.0, -1.9], "area_angstrom2": 55.4, "formula": "B96Cr24N132Nb36", "electron_barrier_eV": 2.88, "hole_barrier_eV": 2.9, "interface_energy_J_per_m2": 2.7, "k_mesh": [6, 2, 1], "largest_force_eV_per_angstrom": 0.347, "relaxation_settled": true, "thickest_mixed_layer_angstrom": 0.0, "contact_atoms": 96, "contact_atoms_over_3.6_angstrom_from_the_semiconductors": 72, "structure_from_the_learned_potential": {"lattice_angstrom": [[2.555, 3.613, 0.0], [-10.22, 7.227, 0.0], [0.849, 1.208, 40.525]], "species": ["Nb", "Nb", "Nb", "Nb", "Nb", "Nb", "N", "N", "N", "N", "N", "N", "N", "N", "N", "N", "N", "N", "Nb", "Nb", "Nb", "Nb", "Nb", "Nb", "N", "N", "B", "N", "B", "N", "N", "B", "B", "N", "B", "B", "N", "N", "B", "B", "B", "B", "B", "N", "N", "N", "N", "B", "N", "N", "B", "B", "N", "N", "N", "B", "B", "N", "B", "B", "B", "B", "N", "N", "B", "B", "N", "B", "N", "B", "N", "N", "B", "N", "N", "B", "N", "B", "B", "N", "B", "N", "B", "N", "N", "N", "N", "N", "N", "N", "B", "B", "B", "B", "B", "B", "N", "N", "N", "N", "N", "N", "B", "B", "B", "B", "B", "B", "N", "N", "N", "N", "N", "N", "B", "B", "B", "B", "B", "B", "N", "N", "N", "N", "N", "N", "B", "B", "B", "B", "B", "B", "N", "N", "N", "N", "N", "N", "B", "B", "B", "B", "B", "B", "N", "N", "N", "N", "N", "N", "B", "B", "B", "B", "B", "B", "N", "N", "B", "B", "B", "N", "N", "N", "B", "N", "B", "B", "N", "N", "N", "B", "B", "N", "B", "N", "B", "N", "B", "B", "N", "B", "B", "B", "B", "N", "N", "B", "N", "N", "B", "N", "B", "N", "N", "N", "N", "B", "B", "B", "B", "N", "B", "N", "B", "B", "N", "B", "B", "N", "N", "B", "B", "N", "N", "N", "Nb", "Nb", "Nb", "Nb", "Nb", "Nb", "N", "N", "N", "N", "N", "N", "N", "N", "N", "N", "N", "N", "Nb", "Nb", "Nb", "Nb", "Nb", "Nb", "Cr", "Cr", "Cr", "Cr", "Cr", "Cr", "Cr", "Cr", "Cr", "Cr", "Cr", "Cr", "Nb", "Nb", "Nb", "Nb", "Nb", "Nb", "N", "N", "N", "N", "N", "N", "N", "N", "N", "N", "N", "N", "Nb", "Nb", "Nb", "Nb", "Nb", "Nb", "Cr", "Cr", "Cr", "Cr", "Cr", "Cr", "Cr", "Cr", "Cr", "Cr", "Cr", "Cr"], "cartesian_positions_angstrom": [[1.037, 2.782, -14.209], [-5.807, 7.519, -14.187], [-8.78, 6.981, -14.194], [-2.389, 5.132, -14.191], [-1.949, 2.166, -14.188], [-5.363, 4.537, -14.167], [-0.238, 0.981, -13.97], [-3.671, 3.331, -13.961], [-0.663, 3.974, -13.964], [-7.099, 5.718, -13.937], [-4.086, 6.338, -13.93], [-7.485, 8.776, -13.937], [1.073, 2.862, -12.065], [-8.799, 7.016, -12.034], [-2.379, 5.09, -12.029], [-5.833, 7.476, -12.02], [-1.946, 2.194, -12.024], [-5.364, 4.519, -11.984], [-7.528, 8.804, -11.581], [-7.228, 5.639, -11.562], [-0.58, 4.038, -11.504], [-4.058, 6.337, -11.485], [-0.176, 1.056, -11.427], [-3.679, 3.304, -11.382], [-0.085, 2.658, -9.66], [-7.683, 9.976, -9.653], [1.261, 1.861, -9.581], [-2.551, 6.29, -9.573], [-6.356, 9.148, -9.547], [-5.063, 6.242, -9.526], [-7.62, 6.32, -9.532], [-1.252, 5.45, -9.491], [-1.359, 1.818, -9.48], [-2.591, 2.714, -9.475], [-3.816, 5.4, -9.44], [-6.373, 5.486, -9.433], [-6.367, 8.139, -8.346], [-8.94, 8.142, -8.339], [0.002, 0.017, -8.333], [-7.641, 7.268, -8.329], [-5.09, 7.226, -8.31], [-0.023, 3.588, -8.301], [-5.112, 3.597, -8.295], [-1.279, 4.478, -8.285], [1.251, 4.474, -8.29], [-6.374, 4.49, -8.29], [-3.827, 4.476, -8.257], [-2.561, 3.601, -8.25], [-7.659, 9.941, -7.057], [-7.656, 6.342, -7.041], [1.284, 1.807, -7.033], [-6.372, 9.049, -7.037], [-0.009, 2.687, -7.039], [-2.556, 6.312, -7.02], [-5.113, 6.326, -7.015], [-6.385, 5.425, -7.0], [-1.289, 1.786, -7.001], [-2.555, 2.693, -6.99], [-1.279, 5.414, -6.996], [-3.836, 5.419, -6.993], [-7.664, 7.23, -5.756], [0.0, -0.008, -5.756], [-8.946, 8.129, -5.758], [-6.387, 8.138, -5.76], [-0.006, 3.599, -5.744], [-5.113, 7.23, -5.739], [-6.386, 4.514, -5.74], [-5.109, 3.606, -5.741], [-1.282, 0.889, -5.743], [-2.559, 3.602, -5.727], [-3.837, 4.513, -5.736], [-1.282, 4.503, -5.74], [-6.392, 9.034, -4.469], [-7.671, 6.325, -4.477], [-7.669, 9.934, -4.48], [1.279, 1.8, -4.469], [0.001, 2.699, -4.475], [-1.279, 1.8, -4.461], [-6.392, 5.423, -4.463], [-5.112, 6.321, -4.47], [-3.835, 5.417, -4.461], [-2.559, 6.321, -4.471], [-1.28, 5.415, -4.463], [-2.559, 2.704, -4.463], [-6.387, 8.13, -3.194], [-3.832, 4.517, -3.194], [-6.387, 4.517, -3.194], [-1.278, 4.517, -3.194], [-8.942, 8.13, -3.194], [-1.278, 0.903, -3.194], [-7.665, 7.227, -3.194], [-5.11, 3.613, -3.194], [-5.11, 7.227, -3.194], [-2.555, 3.613, -3.194], [-10.22, 7.227, -3.194], [0.0, 3.613, -3.194], [-7.665, 6.323, -1.916], [-2.555, 6.323, -1.916], [-5.11, 6.323, -1.916], [-2.555, 2.71, -1.916], [-7.665, 9.936, -1.916], [0.0, 2.71, -1.916], [-6.387, 9.033, -1.916], [-3.832, 5.42, -1.916], [-6.387, 5.42, -1.916], [-1.278, 5.42, -1.916], [1.278, 1.807, -1.916], [-1.278, 1.807, -1.916], [-6.387, 8.13, -0.639], [-3.832, 4.517, -0.639], [-6.387, 4.517, -0.639], [-1.278, 4.517, -0.639], [-8.942, 8.13, -0.639], [-1.278, 0.903, -0.639], [-7.665, 7.227, -0.639], [-5.11, 3.613, -0.639], [-5.11, 7.227, -0.639], [-2.555, 3.613, -0.639], [0.0, 0.0, -0.639], [0.0, 3.613, -0.639], [-7.665, 6.323, 0.639], [-2.555, 6.323, 0.639], [-5.11, 6.323, 0.639], [-2.555, 2.71, 0.639], [-7.665, 9.936, 0.639], [0.0, 2.71, 0.639], [-6.387, 9.033, 0.639], [-3.832, 5.42, 0.639], [-6.387, 5.42, 0.639], [-1.278, 5.42, 0.639], [-8.942, 9.033, 0.639], [-1.278, 1.807, 0.639], [-6.387, 8.13, 1.916], [-3.832, 4.517, 1.916], [-6.387, 4.517, 1.916], [-1.278, 4.517, 1.916], [-8.942, 8.13, 1.916], [-1.278, 0.903, 1.916], [-7.665, 7.227, 1.916], [-5.11, 3.613, 1.916], [-5.11, 7.227, 1.916], [-2.555, 3.613, 1.916], [-10.22, 7.227, 1.916], [0.0, 3.613, 1.916], [-7.665, 6.323, 3.194], [-2.555, 6.323, 3.194], [-5.11, 6.323, 3.194], [-2.555, 2.71, 3.194], [-7.665, 9.936, 3.194], [0.0, 2.71, 3.194], [-6.387, 9.033, 3.194], [-3.832, 5.42, 3.194], [-6.387, 5.42, 3.194], [-1.278, 5.42, 3.194], [1.278, 1.807, 3.194], [-1.278, 1.807, 3.194], [-6.392, 8.127, 4.467], [-6.391, 4.512, 4.464], [-5.112, 7.224, 4.463], [-7.669, 7.227, 4.46], [0.002, 0.008, 4.463], [-1.274, 4.509, 4.474], [-8.942, 8.132, 4.466], [-3.837, 4.507, 4.474], [-5.114, 3.607, 4.46], [-1.278, 0.906, 4.476], [-2.554, 3.614, 4.467], [0.005, 3.612, 4.475], [-7.675, 6.32, 5.731], [-7.67, 9.936, 5.736], [-5.119, 6.311, 5.735], [-6.396, 5.412, 5.727], [-6.392, 9.028, 5.736], [-2.562, 6.298, 5.729], [-3.845, 5.407, 5.742], [-2.553, 2.71, 5.751], [-1.272, 5.415, 5.743], [0.004, 2.707, 5.755], [1.278, 1.803, 5.739], [-1.275, 1.809, 5.754], [-6.39, 4.491, 6.979], [-7.666, 7.228, 6.987], [-5.118, 7.216, 6.994], [0.004, 0.005, 6.999], [-2.568, 7.198, 6.986], [-6.389, 8.121, 7.014], [-8.944, 8.13, 7.014], [-2.552, 3.618, 7.026], [-1.267, 0.918, 7.032], [-3.849, 4.492, 7.031], [0.019, 3.625, 7.027], [-1.268, 4.521, 7.042], [-6.386, 5.401, 8.24], [-7.648, 6.28, 8.248], [-7.654, 9.906, 8.282], [-5.104, 6.277, 8.279], [-2.581, 6.278, 8.277], [-6.384, 9.024, 8.288], [-3.851, 5.385, 8.298], [-1.254, 1.846, 8.323], [1.294, 1.805, 8.31], [-2.55, 2.728, 8.334], [-1.272, 5.438, 8.32], [0.018, 2.722, 8.338], [0.012, 0.058, 9.432], [-7.64, 7.214, 9.428], [-6.421, 4.524, 9.472], [-2.639, 7.235, 9.469], [-5.082, 7.258, 9.482], [-1.232, 0.901, 9.525], [-8.897, 8.045, 9.523], [0.039, 3.72, 9.55], [-2.567, 3.677, 9.578], [-6.377, 8.113, 9.571], [-1.283, 4.562, 9.646], [-3.922, 4.461, 9.657], [-4.95, 8.729, 11.375], [-4.01, 2.858, 11.415], [-7.895, 8.138, 11.475], [-4.414, 5.841, 11.501], [1.716, 3.831, 11.551], [-1.14, 3.381, 11.572], [-6.639, 9.936, 11.978], [-3.224, 7.612, 12.016], [0.556, 2.052, 12.015], [-6.214, 6.897, 12.024], [0.143, 5.206, 12.029], [-2.758, 4.666, 12.059], [-1.098, 3.358, 13.929], [-7.92, 8.147, 13.926], [1.843, 3.914, 13.932], [-4.497, 5.783, 13.955], [-4.95, 8.752, 13.956], [-1.516, 6.404, 13.964], [-6.64, 9.958, 14.167], [-3.228, 7.588, 14.185], [-6.222, 6.94, 14.19], [0.161, 5.176, 14.19], [0.581, 2.101, 14.184], [-2.796, 4.59, 14.205], [-7.929, 8.16, 15.952], [-4.944, 8.772, 15.97], [-1.105, 3.355, 15.956], [1.867, 3.946, 15.949], [-4.511, 5.772, 15.975], [-1.527, 6.377, 15.975], [-6.22, 6.965, 17.208], [-3.236, 7.572, 17.213], [0.594, 2.143, 17.197], [-6.648, 9.972, 17.2], [-2.807, 4.56, 17.211], [0.173, 5.158, 17.204], [-7.922, 8.168, 18.946], [-4.942, 8.771, 18.952], [-1.106, 3.352, 18.946], [1.873, 3.952, 18.943], [-4.515, 5.762, 18.956], [-1.533, 6.364, 18.953], [-6.219, 6.964, 19.245], [-3.237, 7.568, 19.248], [0.596, 2.146, 19.235], [-6.644, 9.974, 19.238], [-2.809, 4.557, 19.245], [0.172, 5.159, 19.239], [-7.922, 8.171, 21.277], [-4.942, 8.773, 21.282], [-1.107, 3.356, 21.272], [1.873, 3.957, 21.272], [-4.517, 5.763, 21.283], [-1.535, 6.366, 21.277], [-6.221, 6.966, 21.578], [-3.24, 7.569, 21.578], [0.596, 2.149, 21.567], [-6.645, 9.977, 21.573], [-2.813, 4.559, 21.572], [0.17, 5.162, 21.566], [-7.92, 8.172, 23.314], [-4.945, 8.771, 23.322], [-1.108, 3.36, 23.307], [1.876, 3.962, 23.307], [-4.521, 5.761, 23.321], [-1.537, 6.367, 23.313], [-6.225, 6.957, 24.571], [-3.247, 7.558, 24.569], [0.602, 2.161, 24.543], [-6.642, 9.979, 24.563], [-2.816, 4.557, 24.55], [0.172, 5.169, 24.543]]}, "structure_relaxed_in_r2scan": {"lattice_angstrom": [[2.555, 3.613, 0.0], [-10.22, 7.227, 0.0], [0.856, 1.212, 40.522]], "species": ["Nb", "Nb", "Nb", "Nb", "Nb", "Nb", "N", "N", "N", "N", "N", "N", "N", "N", "N", "N", "N", "N", "Nb", "Nb", "Nb", "Nb", "Nb", "Nb", "N", "N", "B", "N", "B", "N", "N", "B", "B", "N", "B", "B", "N", "N", "B", "B", "B", "B", "B", "N", "N", "N", "N", "B", "N", "N", "B", "B", "N", "N", "N", "B", "B", "N", "B", "B", "B", "B", "N", "N", "B", "B", "N", "B", "N", "B", "N", "N", "B", "N", "N", "B", "N", "B", "B", "N", "B", "N", "B", "N", "N", "N", "N", "N", "N", "N", "B", "B", "B", "B", "B", "B", "N", "N", "N", "N", "N", "N", "B", "B", "B", "B", "B", "B", "N", "N", "N", "N", "N", "N", "B", "B", "B", "B", "B", "B", "N", "N", "N", "N", "N", "N", "B", "B", "B", "B", "B", "B", "N", "N", "N", "N", "N", "N", "B", "B", "B", "B", "B", "B", "N", "N", "N", "N", "N", "N", "B", "B", "B", "B", "B", "B", "N", "N", "B", "B", "B", "N", "N", "N", "B", "N", "B", "B", "N", "N", "N", "B", "B", "N", "B", "N", "B", "N", "B", "B", "N", "B", "B", "B", "B", "N", "N", "B", "N", "N", "B", "N", "B", "N", "N", "N", "N", "B", "B", "B", "B", "N", "B", "N", "B", "B", "N", "B", "B", "N", "N", "B", "B", "N", "N", "N", "Nb", "Nb", "Nb", "Nb", "Nb", "Nb", "N", "N", "N", "N", "N", "N", "N", "N", "N", "N", "N", "N", "Nb", "Nb", "Nb", "Nb", "Nb", "Nb", "Cr", "Cr", "Cr", "Cr", "Cr", "Cr", "Cr", "Cr", "Cr", "Cr", "Cr", "Cr", "Nb", "Nb", "Nb", "Nb", "Nb", "Nb", "N", "N", "N", "N", "N", "N", "N", "N", "N", "N", "N", "N", "Nb", "Nb", "Nb", "Nb", "Nb", "Nb", "Cr", "Cr", "Cr", "Cr", "Cr", "Cr", "Cr", "Cr", "Cr", "Cr", "Cr", "Cr"], "cartesian_positions_angstrom": [[1.022, 2.758, -14.231], [-5.805, 7.521, -14.211], [-8.787, 6.97, -14.222], [-2.397, 5.116, -14.197], [-1.962, 2.14, -14.212], [-5.37, 4.517, -14.186], [-0.253, 0.954, -13.921], [-3.673, 3.311, -13.924], [-0.685, 3.941, -13.938], [-7.089, 5.731, -13.942], [-4.098, 6.328, -13.908], [-7.496, 8.764, -13.916], [1.054, 2.829, -12.048], [-8.811, 7.004, -12.039], [-2.392, 5.079, -11.992], [-5.821, 7.483, -12.032], [-1.971, 2.151, -12.019], [-5.354, 4.502, -11.994], [-7.523, 8.773, -11.59], [-7.211, 5.669, -11.579], [-0.578, 4.023, -11.519], [-4.101, 6.345, -11.496], [-0.176, 1.028, -11.414], [-3.685, 3.335, -11.391], [-0.104, 2.654, -9.674], [-7.682, 9.987, -9.65], [1.252, 1.897, -9.571], [-2.536, 6.304, -9.572], [-6.331, 9.163, -9.576], [-5.057, 6.254, -9.528], [-7.605, 6.348, -9.537], [-1.242, 5.468, -9.507], [-1.388, 1.844, -9.475], [-2.595, 2.757, -9.475], [-3.812, 5.419, -9.448], [-6.366, 5.481, -9.465], [-6.372, 8.165, -8.348], [-8.952, 8.169, -8.339], [-0.003, 0.03, -8.341], [-7.644, 7.287, -8.353], [-5.096, 7.244, -8.336], [-0.036, 3.614, -8.294], [-5.11, 3.622, -8.309], [-1.275, 4.511, -8.282], [1.243, 4.492, -8.295], [-6.383, 4.506, -8.288], [-3.821, 4.503, -8.257], [-2.558, 3.634, -8.26], [-7.665, 9.947, -7.059], [-7.66, 6.352, -7.042], [1.274, 1.818, -7.036], [-6.373, 9.057, -7.05], [-0.016, 2.699, -7.043], [-2.553, 6.327, -7.017], [-5.104, 6.341, -7.02], [-6.381, 5.443, -7.016], [-1.295, 1.798, -7.0], [-2.554, 2.711, -6.991], [-1.278, 5.428, -6.997], [-3.832, 5.433, -6.996], [-7.66, 7.238, -5.76], [0.002, 0.001, -5.761], [-8.942, 8.137, -5.762], [-6.387, 8.148, -5.762], [-0.005, 3.611, -5.749], [-5.112, 7.243, -5.746], [-6.385, 4.528, -5.747], [-5.109, 3.624, -5.742], [-1.281, 0.897, -5.743], [-2.561, 3.617, -5.726], [-3.835, 4.528, -5.732], [-1.278, 4.514, -5.735], [-6.382, 9.038, -4.475], [-7.662, 6.33, -4.476], [-7.665, 9.934, -4.481], [1.272, 1.807, -4.476], [-0.004, 2.715, -4.478], [-1.278, 1.806, -4.463], [-6.389, 5.424, -4.467], [-5.114, 6.328, -4.471], [-3.837, 5.425, -4.458], [-2.558, 6.325, -4.472], [-1.277, 5.425, -4.461], [-2.553, 2.712, -4.461], [-6.387, 8.13, -3.194], [-3.832, 4.517, -3.194], [-6.387, 4.517, -3.194], [-1.278, 4.517, -3.194], [-8.942, 8.13, -3.194], [-1.278, 0.903, -3.194], [-7.665, 7.227, -3.194], [-5.11, 3.613, -3.194], [-5.11, 7.227, -3.194], [-2.555, 3.613, -3.194], [-10.22, 7.227, -3.194], [0.0, 3.613, -3.194], [-7.665, 6.323, -1.916], [-2.555, 6.323, -1.916], [-5.11, 6.323, -1.916], [-2.555, 2.71, -1.916], [-7.665, 9.936, -1.916], [0.0, 2.71, -1.916], [-6.387, 9.033, -1.916], [-3.832, 5.42, -1.916], [-6.387, 5.42, -1.916], [-1.278, 5.42, -1.916], [1.278, 1.807, -1.916], [-1.278, 1.807, -1.916], [-6.387, 8.13, -0.639], [-3.832, 4.517, -0.639], [-6.387, 4.517, -0.639], [-1.278, 4.517, -0.639], [-8.942, 8.13, -0.639], [-1.278, 0.903, -0.639], [-7.665, 7.227, -0.639], [-5.11, 3.613, -0.639], [-5.11, 7.227, -0.639], [-2.555, 3.613, -0.639], [0.0, 0.0, -0.639], [0.0, 3.613, -0.639], [-7.665, 6.323, 0.639], [-2.555, 6.323, 0.639], [-5.11, 6.323, 0.639], [-2.555, 2.71, 0.639], [-7.665, 9.936, 0.639], [0.0, 2.71, 0.639], [-6.387, 9.033, 0.639], [-3.832, 5.42, 0.639], [-6.387, 5.42, 0.639], [-1.278, 5.42, 0.639], [-8.942, 9.033, 0.639], [-1.278, 1.807, 0.639], [-6.387, 8.13, 1.916], [-3.832, 4.517, 1.916], [-6.387, 4.517, 1.916], [-1.278, 4.517, 1.916], [-8.942, 8.13, 1.916], [-1.278, 0.903, 1.916], [-7.665, 7.227, 1.916], [-5.11, 3.613, 1.916], [-5.11, 7.227, 1.916], [-2.555, 3.613, 1.916], [-10.22, 7.227, 1.916], [0.0, 3.613, 1.916], [-7.665, 6.323, 3.194], [-2.555, 6.323, 3.194], [-5.11, 6.323, 3.194], [-2.555, 2.71, 3.194], [-7.665, 9.936, 3.194], [0.0, 2.71, 3.194], [-6.387, 9.033, 3.194], [-3.832, 5.42, 3.194], [-6.387, 5.42, 3.194], [-1.278, 5.42, 3.194], [1.278, 1.807, 3.194], [-1.278, 1.807, 3.194], [-6.396, 8.132, 4.47], [-6.386, 4.518, 4.464], [-5.114, 7.232, 4.461], [-7.67, 7.228, 4.46], [-0.002, 0.004, 4.464], [-1.276, 4.517, 4.482], [-8.945, 8.132, 4.472], [-3.836, 4.52, 4.481], [-5.111, 3.611, 4.463], [-1.277, 0.91, 4.481], [-2.557, 3.613, 4.476], [0.003, 3.614, 4.477], [-7.669, 6.331, 5.732], [-7.67, 9.946, 5.741], [-5.109, 6.328, 5.738], [-6.39, 5.427, 5.727], [-6.39, 9.04, 5.744], [-2.559, 6.319, 5.744], [-3.838, 5.423, 5.75], [-2.555, 2.723, 5.766], [-1.274, 5.426, 5.761], [0.0, 2.728, 5.767], [1.272, 1.815, 5.754], [-1.276, 1.822, 5.764], [-6.383, 4.522, 6.992], [-7.674, 7.24, 6.992], [-5.107, 7.239, 7.002], [-0.005, 0.016, 7.015], [-2.566, 7.225, 6.999], [-6.39, 8.125, 7.016], [-8.95, 8.138, 7.027], [-2.556, 3.63, 7.039], [-1.272, 0.938, 7.044], [-3.842, 4.513, 7.043], [0.016, 3.643, 7.052], [-1.276, 4.533, 7.058], [-6.392, 5.446, 8.26], [-7.657, 6.312, 8.254], [-7.661, 9.919, 8.286], [-5.108, 6.317, 8.284], [-2.589, 6.302, 8.295], [-6.388, 9.04, 8.303], [-3.867, 5.422, 8.297], [-1.254, 1.872, 8.355], [1.289, 1.82, 8.337], [-2.565, 2.751, 8.341], [-1.28, 5.45, 8.343], [0.019, 2.749, 8.347], [0.017, 0.057, 9.463], [-7.644, 7.225, 9.447], [-6.427, 4.57, 9.475], [-2.663, 7.27, 9.477], [-5.075, 7.281, 9.505], [-1.219, 0.931, 9.539], [-8.892, 8.058, 9.53], [0.055, 3.745, 9.576], [-2.579, 3.707, 9.572], [-6.372, 8.119, 9.572], [-1.293, 4.573, 9.656], [-3.934, 4.466, 9.679], [-4.962, 8.76, 11.392], [-4.008, 2.841, 11.417], [-7.934, 8.154, 11.497], [-4.41, 5.835, 11.521], [1.731, 3.866, 11.58], [-1.136, 3.358, 11.593], [-6.632, 9.926, 11.996], [-3.248, 7.578, 12.022], [0.567, 2.067, 12.033], [-6.224, 6.891, 11.995], [0.132, 5.202, 12.04], [-2.778, 4.642, 12.049], [-1.106, 3.347, 13.917], [-7.928, 8.137, 13.911], [1.855, 3.927, 13.943], [-4.515, 5.751, 13.941], [-4.949, 8.734, 13.928], [-1.528, 6.378, 13.923], [-6.645, 9.94, 14.188], [-3.237, 7.563, 14.214], [-6.227, 6.926, 14.199], [0.158, 5.166, 14.223], [0.585, 2.104, 14.213], [-2.808, 4.568, 14.233], [-7.928, 8.142, 15.959], [-4.948, 8.758, 15.971], [-1.107, 3.342, 15.97], [1.868, 3.927, 15.973], [-4.512, 5.761, 15.978], [-1.53, 6.358, 15.98], [-6.222, 6.954, 17.224], [-3.24, 7.558, 17.23], [0.592, 2.13, 17.223], [-6.648, 9.962, 17.219], [-2.812, 4.542, 17.232], [0.168, 5.142, 17.226], [-7.924, 8.155, 18.954], [-4.941, 8.759, 18.958], [-1.112, 3.337, 18.959], [1.87, 3.94, 18.958], [-4.517, 5.747, 18.961], [-1.537, 6.35, 18.964], [-6.221, 6.952, 19.251], [-3.24, 7.554, 19.257], [0.593, 2.133, 19.25], [-6.646, 9.962, 19.247], [-2.815, 4.542, 19.258], [0.166, 5.144, 19.252], [-7.924, 8.155, 21.269], [-4.943, 8.757, 21.272], [-1.11, 3.338, 21.27], [1.87, 3.939, 21.267], [-4.516, 5.747, 21.277], [-1.536, 6.35, 21.275], [-6.221, 6.952, 21.564], [-3.24, 7.553, 21.57], [0.593, 2.134, 21.56], [-6.647, 9.961, 21.563], [-2.812, 4.543, 21.568], [0.167, 5.144, 21.565], [-7.922, 8.154, 23.296], [-4.943, 8.755, 23.299], [-1.11, 3.342, 23.296], [1.874, 3.94, 23.292], [-4.519, 5.748, 23.305], [-1.537, 6.353, 23.302], [-6.221, 6.941, 24.55], [-3.243, 7.543, 24.566], [0.601, 2.145, 24.544], [-6.64, 9.969, 24.552], [-2.817, 4.546, 24.554], [0.174, 5.161, 24.547]]}}, {"contact_face": "(001)", "contact_strains_percent": [4.0, -1.9], "area_angstrom2": 55.4, "formula": "B96Cr24N132Nb36", "electron_barrier_eV": 3.35, "hole_barrier_eV": 2.43, "interface_energy_J_per_m2": 2.95, "k_mesh": [4, 4, 1], "largest_force_eV_per_angstrom": 0.334, "relaxation_settled": true, "thickest_mixed_layer_angstrom": 0.0, "contact_atoms": 96, "contact_atoms_over_3.6_angstrom_from_the_semiconductors": 72, "structure_from_the_learned_potential": {"lattice_angstrom": [[5.11, 3.613, 0.0], [-5.11, 7.227, 0.0], [-0.004, -4.519, 40.619]], "species": ["Nb", "Nb", "Nb", "Nb", "Nb", "Nb", "N", "N", "N", "N", "N", "N", "N", "N", "N", "N", "N", "Nb", "N", "Nb", "Nb", "Nb", "Nb", "Nb", "N", "N", "B", "B", "N", "B", "N", "N", "B", "N", "B", "B", "B", "N", "B", "N", "N", "B", "N", "B", "B", "N", "B", "N", "N", "N", "N", "N", "B", "N", "N", "B", "B", "B", "B", "B", "B", "B", "B", "B", "B", "N", "B", "N", "N", "N", "N", "N", "B", "B", "N", "N", "B", "B", "N", "N", "B", "N", "B", "N", "N", "N", "N", "N", "N", "N", "B", "B", "B", "B", "B", "B", "N", "N", "N", "N", "N", "N", "B", "B", "B", "B", "B", "B", "N", "N", "N", "N", "N", "N", "B", "B", "B", "B", "B", "B", "N", "N", "N", "N", "N", "N", "B", "B", "B", "B", "B", "B", "N", "N", "N", "N", "N", "N", "B", "B", "B", "B", "B", "B", "N", "N", "N", "N", "N", "N", "B", "B", "B", "B", "B", "B", "B", "N", "N", "N", "N", "N", "B", "B", "B", "N", "B", "B", "N", "N", "N", "B", "B", "N", "B", "N", "N", "B", "B", "B", "B", "B", "N", "B", "B", "N", "B", "N", "B", "N", "N", "N", "N", "N", "B", "B", "B", "B", "N", "N", "N", "N", "B", "B", "B", "B", "N", "B", "N", "B", "B", "N", "N", "N", "B", "N", "Nb", "Nb", "Nb", "Nb", "Nb", "N", "Nb", "N", "N", "N", "N", "N", "N", "N", "N", "N", "N", "N", "Nb", "Nb", "Nb", "Nb", "Nb", "Nb", "Cr", "Cr", "Cr", "Cr", "Cr", "Cr", "Cr", "Cr", "Cr", "Cr", "Cr", "Cr", "Nb", "Nb", "Nb", "Nb", "Nb", "Nb", "N", "N", "N", "N", "N", "N", "N", "N", "N", "N", "N", "N", "Nb", "Nb", "Nb", "Nb", "Nb", "Nb", "Cr", "Cr", "Cr", "Cr", "Cr", "Cr", "Cr", "Cr", "Cr", "Cr", "Cr", "Cr"], "cartesian_positions_angstrom": [[-1.927, 6.229, -14.25], [2.348, 5.632, -14.253], [-0.19, 3.84, -14.249], [1.506, 1.423, -14.231], [4.054, 3.245, -14.223], [0.682, 8.059, -14.223], [-1.465, 8.353, -14.077], [-0.619, 1.728, -14.008], [0.216, 5.951, -14.013], [-2.319, 4.13, -14.004], [1.926, 3.522, -13.996], [-4.041, 6.552, -13.956], [2.365, 5.66, -12.114], [-0.178, 3.845, -12.086], [-1.919, 6.228, -12.083], [4.04, 3.259, -12.027], [0.63, 8.002, -11.992], [-1.508, 8.348, -11.924], [1.552, 1.44, -11.883], [-0.545, 1.773, -11.723], [0.168, 5.856, -11.61], [-2.376, 4.1, -11.495], [-3.989, 6.455, -11.466], [1.994, 3.699, -11.447], [0.014, 2.587, -9.592], [2.566, 6.363, -9.571], [-1.27, 9.072, -9.558], [-1.305, 5.465, -9.547], [2.524, 2.686, -9.57], [1.304, 5.46, -9.55], [-0.002, 6.278, -9.559], [0.05, 9.881, -9.543], [-1.318, 1.827, -9.509], [-2.586, 6.34, -9.513], [-3.787, 5.494, -9.371], [1.274, 1.946, -9.302], [-0.002, 7.218, -8.332], [-1.286, 4.49, -8.309], [-0.018, 3.62, -8.332], [-1.268, 8.122, -8.312], [3.821, 4.473, -8.297], [-2.543, 3.594, -8.3], [1.282, 4.5, -8.308], [0.002, -0.01, -8.298], [-2.532, 7.239, -8.286], [1.286, 8.086, -8.279], [2.556, 3.61, -8.278], [1.292, 0.878, -8.288], [0.002, 2.699, -7.032], [-0.001, 6.31, -7.033], [2.558, 6.305, -7.025], [-2.548, 6.312, -7.02], [-1.275, 5.405, -7.021], [0.01, 9.925, -7.019], [2.553, 2.694, -7.014], [-1.265, 9.026, -7.012], [-1.28, 1.791, -7.008], [1.28, 5.412, -7.005], [-3.824, 5.407, -6.99], [1.278, 1.806, -6.976], [0.004, -0.012, -5.737], [0.004, 7.219, -5.743], [0.01, 3.618, -5.738], [-2.555, 3.604, -5.74], [-2.547, 7.214, -5.735], [1.282, 4.519, -5.747], [2.551, 3.609, -5.731], [-1.275, 8.124, -5.749], [3.838, 4.504, -5.743], [-1.276, 4.511, -5.751], [1.277, 0.898, -5.74], [1.279, 8.127, -5.742], [-1.284, 9.03, -4.465], [-1.269, 1.809, -4.464], [-0.001, 9.928, -4.469], [0.01, 2.709, -4.469], [1.277, 5.414, -4.463], [-1.274, 5.418, -4.462], [0.003, 6.323, -4.466], [2.55, 2.708, -4.463], [-3.824, 5.415, -4.459], [2.555, 6.318, -4.467], [1.281, 1.801, -4.455], [-2.552, 6.322, -4.46], [1.278, 8.13, -3.194], [1.278, 0.903, -3.194], [3.832, 4.517, -3.194], [-1.278, 4.517, -3.194], [-1.278, 8.13, -3.194], [1.278, 4.517, -3.194], [-2.555, 7.227, -3.194], [2.555, 3.613, -3.194], [0.0, 3.613, -3.194], [0.0, 7.227, -3.194], [-5.11, 7.227, -3.194], [-2.555, 3.613, -3.194], [-2.555, 6.323, -1.916], [2.555, 2.71, -1.916], [0.0, 2.71, -1.916], [0.0, 6.323, -1.916], [0.0, 9.936, -1.916], [2.555, 6.323, -1.916], [-1.278, 9.033, -1.916], [-1.278, 1.807, -1.916], [1.278, 5.42, -1.916], [-3.832, 5.42, -1.916], [1.278, 1.807, -1.916], [-1.278, 5.42, -1.916], [-1.278, 8.13, -0.639], [3.832, 4.517, -0.639], [1.278, 4.517, -0.639], [1.278, 8.13, -0.639], [1.278, 0.903, -0.639], [-1.278, 4.517, -0.639], [-5.11, 7.227, -0.639], [0.0, 3.613, -0.639], [-2.555, 3.613, -0.639], [-2.555, 7.227, -0.639], [2.555, 3.613, -0.639], [0.0, 7.227, -0.639], [0.0, 9.936, 0.639], [0.0, 2.71, 0.639], [2.555, 6.323, 0.639], [-2.555, 6.323, 0.639], [2.555, 2.71, 0.639], [0.0, 6.323, 0.639], [1.278, 1.807, 0.639], [1.278, 5.42, 0.639], [-1.278, 5.42, 0.639], [-1.278, 9.033, 0.639], [-1.278, 1.807, 0.639], [-3.832, 5.42, 0.639], [1.278, 0.903, 1.916], [1.278, 4.517, 1.916], [-1.278, 4.517, 1.916], [-1.278, 8.13, 1.916], [3.832, 4.517, 1.916], [1.278, 8.13, 1.916], [2.555, 3.613, 1.916], [-2.555, 3.613, 1.916], [0.0, 7.227, 1.916], [-5.11, 7.227, 1.916], [0.0, 3.613, 1.916], [-2.555, 7.227, 1.916], [2.555, 2.71, 3.194], [2.555, 6.323, 3.194], [0.0, 6.323, 3.194], [0.0, 9.936, 3.194], [0.0, 2.71, 3.194], [-2.555, 6.323, 3.194], [-1.278, 1.807, 3.194], [-1.278, 5.42, 3.194], [-3.832, 5.42, 3.194], [1.278, 1.807, 3.194], [1.278, 5.42, 3.194], [-1.278, 9.033, 3.194], [2.557, 3.618, 4.456], [1.28, 4.516, 4.47], [-1.279, 4.512, 4.459], [-1.278, 8.13, 4.464], [3.833, 4.516, 4.459], [1.272, 8.134, 4.467], [-2.553, 7.228, 4.46], [-2.56, 3.617, 4.466], [0.002, 3.616, 4.464], [1.277, 0.904, 4.467], [0.002, 0.002, 4.46], [-0.0, 7.229, 4.462], [-2.554, 6.324, 5.741], [2.558, 2.707, 5.733], [2.548, 6.326, 5.749], [-1.28, 1.81, 5.728], [-1.279, 5.413, 5.73], [0.007, 2.711, 5.75], [-1.269, 9.028, 5.729], [-0.006, 6.322, 5.744], [-0.002, 9.942, 5.748], [1.28, 1.805, 5.73], [1.273, 5.43, 5.733], [-3.833, 5.421, 5.738], [2.555, 3.62, 6.968], [-2.547, 7.223, 6.985], [-1.271, 8.127, 7.01], [-2.552, 3.612, 7.01], [0.0, 7.215, 7.013], [-1.269, 4.504, 7.016], [0.005, -0.003, 7.014], [3.832, 4.511, 7.017], [-0.002, 3.604, 7.011], [1.28, 0.894, 7.008], [1.274, 8.118, 7.022], [1.273, 4.512, 7.025], [-2.545, 6.282, 8.269], [2.567, 2.693, 8.281], [-1.28, 1.815, 8.283], [-1.258, 9.051, 8.284], [-1.263, 5.405, 8.296], [1.276, 1.798, 8.299], [-0.014, 2.684, 8.299], [-0.003, 6.311, 8.315], [2.556, 6.314, 8.31], [0.002, 9.94, 8.309], [1.264, 5.437, 8.323], [-3.84, 5.422, 8.32], [2.552, 3.754, 9.297], [-2.51, 7.299, 9.37], [-1.313, 8.154, 9.508], [-0.027, 3.652, 9.507], [-3.783, 8.078, 9.546], [-2.536, 3.67, 9.54], [-0.03, 7.29, 9.553], [1.272, 8.107, 9.556], [3.799, 4.492, 9.566], [-1.262, 4.558, 9.568], [0.009, 0.047, 9.561], [1.302, 4.414, 9.588], [3.262, 5.502, 11.44], [-2.717, 8.254, 11.456], [-1.105, 5.902, 11.487], [1.442, 7.66, 11.606], [0.723, 3.575, 11.713], [2.82, 3.24, 11.868], [-0.236, 10.147, 11.911], [-3.207, 6.191, 11.994], [0.2, 1.45, 12.023], [-0.649, 8.027, 12.075], [1.094, 5.646, 12.083], [-1.472, 3.848, 12.108], [-2.77, 8.357, 13.952], [3.197, 5.326, 13.988], [-1.049, 5.934, 13.999], [1.487, 7.756, 14.006], [0.652, 3.533, 14.002], [-0.195, 10.158, 14.063], [-3.157, 6.25, 14.221], [0.216, 1.436, 14.221], [2.778, 3.228, 14.228], [1.081, 5.644, 14.246], [-0.656, 8.034, 14.247], [-1.49, 3.823, 14.252], [1.501, 7.751, 16.021], [3.201, 5.338, 16.015], [-0.202, 10.164, 16.015], [-1.057, 5.941, 16.022], [0.651, 3.534, 16.011], [-2.759, 8.354, 15.998], [-1.482, 3.833, 17.262], [0.225, 1.423, 17.257], [-3.183, 6.242, 17.259], [1.076, 5.638, 17.262], [2.777, 3.23, 17.26], [-0.63, 8.049, 17.261], [1.5, 7.747, 19.012], [3.204, 5.338, 19.009], [-0.203, 10.156, 19.01], [-1.054, 5.94, 19.011], [0.649, 3.532, 19.009], [-2.758, 8.35, 19.006], [-1.48, 3.832, 19.293], [0.223, 1.424, 19.288], [-3.183, 6.242, 19.29], [1.075, 5.639, 19.293], [2.778, 3.23, 19.29], [-0.629, 8.047, 19.291], [1.499, 7.75, 21.324], [3.202, 5.34, 21.322], [-0.204, 10.158, 21.32], [-1.056, 5.943, 21.325], [0.648, 3.534, 21.324], [-2.759, 8.352, 21.321], [-1.481, 3.835, 21.606], [0.222, 1.427, 21.604], [-3.184, 6.245, 21.606], [1.074, 5.643, 21.61], [2.778, 3.232, 21.605], [-0.63, 8.051, 21.607], [1.499, 7.75, 23.353], [3.203, 5.342, 23.352], [-0.202, 10.158, 23.351], [-1.052, 5.943, 23.356], [0.65, 3.536, 23.355], [-2.76, 8.352, 23.352], [-1.477, 3.839, 24.596], [0.226, 1.426, 24.592], [-3.184, 6.241, 24.597], [1.076, 5.642, 24.617], [2.778, 3.231, 24.592], [-0.625, 8.049, 24.602]]}, "structure_relaxed_in_r2scan": {"lattice_angstrom": [[5.11, 3.613, 0.0], [-5.11, 7.227, 0.0], [-0.035, -4.512, 40.609]], "species": ["Nb", "Nb", "Nb", "Nb", "Nb", "Nb", "N", "N", "N", "N", "N", "N", "N", "N", "N", "N", "N", "Nb", "N", "Nb", "Nb", "Nb", "Nb", "Nb", "N", "N", "B", "B", "N", "B", "N", "N", "B", "N", "B", "B", "B", "N", "B", "N", "N", "B", "N", "B", "B", "N", "B", "N", "N", "N", "N", "N", "B", "N", "N", "B", "B", "B", "B", "B", "B", "B", "B", "B", "B", "N", "B", "N", "N", "N", "N", "N", "B", "B", "N", "N", "B", "B", "N", "N", "B", "N", "B", "N", "N", "N", "N", "N", "N", "N", "B", "B", "B", "B", "B", "B", "N", "N", "N", "N", "N", "N", "B", "B", "B", "B", "B", "B", "N", "N", "N", "N", "N", "N", "B", "B", "B", "B", "B", "B", "N", "N", "N", "N", "N", "N", "B", "B", "B", "B", "B", "B", "N", "N", "N", "N", "N", "N", "B", "B", "B", "B", "B", "B", "N", "N", "N", "N", "N", "N", "B", "B", "B", "B", "B", "B", "B", "N", "N", "N", "N", "N", "B", "B", "B", "N", "B", "B", "N", "N", "N", "B", "B", "N", "B", "N", "N", "B", "B", "B", "B", "B", "N", "B", "B", "N", "B", "N", "B", "N", "N", "N", "N", "N", "B", "B", "B", "B", "N", "N", "N", "N", "B", "B", "B", "B", "N", "B", "N", "B", "B", "N", "N", "N", "B", "N", "Nb", "Nb", "Nb", "Nb", "Nb", "N", "Nb", "N", "N", "N", "N", "N", "N", "N", "N", "N", "N", "N", "Nb", "Nb", "Nb", "Nb", "Nb", "Nb", "Cr", "Cr", "Cr", "Cr", "Cr", "Cr", "Cr", "Cr", "Cr", "Cr", "Cr", "Cr", "Nb", "Nb", "Nb", "Nb", "Nb", "Nb", "N", "N", "N", "N", "N", "N", "N", "N", "N", "N", "N", "N", "Nb", "Nb", "Nb", "Nb", "Nb", "Nb", "Cr", "Cr", "Cr", "Cr", "Cr", "Cr", "Cr", "Cr", "Cr", "Cr", "Cr", "Cr"], "cartesian_positions_angstrom": [[-1.894, 6.183, -14.286], [2.384, 5.613, -14.276], [-0.144, 3.813, -14.28], [1.531, 1.396, -14.243], [4.116, 3.228, -14.251], [0.723, 8.013, -14.265], [-1.432, 8.312, -14.136], [-0.579, 1.712, -13.997], [0.252, 5.917, -14.018], [-2.275, 4.094, -13.998], [1.98, 3.494, -13.992], [-3.994, 6.517, -13.963], [2.387, 5.635, -12.116], [-0.129, 3.804, -12.079], [-1.878, 6.194, -12.069], [4.122, 3.225, -12.043], [0.684, 7.966, -12.02], [-1.421, 8.303, -11.969], [1.606, 1.401, -11.899], [-0.484, 1.744, -11.716], [0.188, 5.812, -11.61], [-2.33, 4.067, -11.514], [-3.95, 6.44, -11.457], [2.109, 3.665, -11.48], [-0.01, 2.588, -9.594], [2.561, 6.369, -9.556], [-1.253, 9.06, -9.642], [-1.311, 5.468, -9.557], [2.52, 2.708, -9.564], [1.304, 5.477, -9.527], [-0.004, 6.292, -9.568], [0.058, 9.891, -9.542], [-1.332, 1.844, -9.503], [-2.581, 6.346, -9.495], [-3.779, 5.49, -9.376], [1.269, 1.962, -9.314], [-0.007, 7.236, -8.342], [-1.274, 4.512, -8.309], [-0.02, 3.626, -8.336], [-1.272, 8.142, -8.329], [3.809, 4.484, -8.304], [-2.542, 3.613, -8.302], [1.27, 4.504, -8.312], [-0.0, -0.005, -8.32], [-2.541, 7.264, -8.311], [1.288, 8.096, -8.276], [2.544, 3.619, -8.285], [1.276, 0.905, -8.283], [-0.006, 2.716, -7.03], [-0.002, 6.33, -7.027], [2.563, 6.318, -7.013], [-2.549, 6.333, -7.014], [-1.273, 5.43, -7.024], [0.0, 9.932, -7.016], [2.551, 2.709, -7.007], [-1.276, 9.031, -7.038], [-1.278, 1.797, -7.02], [1.272, 5.426, -7.024], [-3.826, 5.422, -6.999], [1.272, 1.823, -6.987], [-0.0, -0.002, -5.746], [-0.002, 7.232, -5.752], [-0.003, 3.615, -5.749], [-2.549, 3.616, -5.743], [-2.553, 7.221, -5.742], [1.275, 4.511, -5.749], [2.561, 3.616, -5.741], [-1.282, 8.127, -5.752], [3.836, 4.517, -5.74], [-1.269, 4.52, -5.744], [1.277, 0.904, -5.742], [1.281, 8.128, -5.734], [-1.273, 9.026, -4.475], [-1.282, 1.805, -4.466], [0.001, 9.932, -4.467], [-0.008, 2.711, -4.472], [1.282, 5.418, -4.472], [-1.272, 5.421, -4.466], [0.006, 6.321, -4.474], [2.562, 2.706, -4.469], [-3.827, 5.421, -4.464], [2.556, 6.325, -4.469], [1.276, 1.811, -4.467], [-2.548, 6.32, -4.464], [1.278, 8.13, -3.194], [1.278, 0.903, -3.194], [3.832, 4.517, -3.194], [-1.278, 4.517, -3.194], [-1.278, 8.13, -3.194], [1.278, 4.517, -3.194], [-2.555, 7.227, -3.194], [2.555, 3.613, -3.194], [0.0, 3.613, -3.194], [0.0, 7.227, -3.194], [-5.11, 7.227, -3.194], [-2.555, 3.613, -3.194], [-2.555, 6.323, -1.916], [2.555, 2.71, -1.916], [0.0, 2.71, -1.916], [0.0, 6.323, -1.916], [0.0, 9.936, -1.916], [2.555, 6.323, -1.916], [-1.278, 9.033, -1.916], [-1.278, 1.807, -1.916], [1.278, 5.42, -1.916], [-3.832, 5.42, -1.916], [1.278, 1.807, -1.916], [-1.278, 5.42, -1.916], [-1.278, 8.13, -0.639], [3.832, 4.517, -0.639], [1.278, 4.517, -0.639], [1.278, 8.13, -0.639], [1.278, 0.903, -0.639], [-1.278, 4.517, -0.639], [-5.11, 7.227, -0.639], [0.0, 3.613, -0.639], [-2.555, 3.613, -0.639], [-2.555, 7.227, -0.639], [2.555, 3.613, -0.639], [0.0, 7.227, -0.639], [0.0, 9.936, 0.639], [0.0, 2.71, 0.639], [2.555, 6.323, 0.639], [-2.555, 6.323, 0.639], [2.555, 2.71, 0.639], [0.0, 6.323, 0.639], [1.278, 1.807, 0.639], [1.278, 5.42, 0.639], [-1.278, 5.42, 0.639], [-1.278, 9.033, 0.639], [-1.278, 1.807, 0.639], [-3.832, 5.42, 0.639], [1.278, 0.903, 1.916], [1.278, 4.517, 1.916], [-1.278, 4.517, 1.916], [-1.278, 8.13, 1.916], [3.832, 4.517, 1.916], [1.278, 8.13, 1.916], [2.555, 3.613, 1.916], [-2.555, 3.613, 1.916], [0.0, 7.227, 1.916], [-5.11, 7.227, 1.916], [0.0, 3.613, 1.916], [-2.555, 7.227, 1.916], [2.555, 2.71, 3.194], [2.555, 6.323, 3.194], [0.0, 6.323, 3.194], [0.0, 9.936, 3.194], [0.0, 2.71, 3.194], [-2.555, 6.323, 3.194], [-1.278, 1.807, 3.194], [-1.278, 5.42, 3.194], [-3.832, 5.42, 3.194], [1.278, 1.807, 3.194], [1.278, 5.42, 3.194], [-1.278, 9.033, 3.194], [2.556, 3.618, 4.464], [1.271, 4.511, 4.465], [-1.287, 4.513, 4.47], [-1.276, 8.13, 4.468], [3.836, 4.516, 4.47], [1.272, 8.13, 4.475], [-2.551, 7.224, 4.465], [-2.564, 3.608, 4.474], [-0.008, 3.612, 4.468], [1.284, 0.905, 4.474], [0.005, 0.001, 4.47], [-0.001, 7.222, 4.471], [-2.555, 6.331, 5.742], [2.557, 2.714, 5.738], [2.547, 6.318, 5.749], [-1.285, 1.808, 5.741], [-1.282, 5.421, 5.744], [-0.009, 2.707, 5.744], [-1.272, 9.035, 5.745], [-0.002, 6.323, 5.751], [0.003, 9.939, 5.75], [1.276, 1.814, 5.749], [1.27, 5.421, 5.742], [-3.83, 5.426, 5.753], [2.551, 3.631, 6.986], [-2.548, 7.236, 7.008], [-1.269, 8.141, 7.01], [-2.572, 3.616, 7.024], [0.003, 7.236, 7.028], [-1.283, 4.513, 7.016], [0.011, 0.002, 7.041], [3.832, 4.515, 7.008], [-0.009, 3.612, 7.02], [1.282, 0.911, 7.019], [1.269, 8.143, 7.031], [1.271, 4.522, 7.026], [-2.547, 6.298, 8.288], [2.552, 2.711, 8.28], [-1.292, 1.811, 8.288], [-1.264, 9.073, 8.305], [-1.274, 5.417, 8.307], [1.275, 1.809, 8.321], [-0.027, 2.68, 8.305], [-0.002, 6.313, 8.311], [2.546, 6.31, 8.312], [0.002, 9.95, 8.329], [1.259, 5.431, 8.332], [-3.842, 5.436, 8.344], [2.54, 3.763, 9.315], [-2.507, 7.308, 9.38], [-1.309, 8.158, 9.49], [-0.064, 3.659, 9.501], [-3.78, 8.095, 9.543], [-2.532, 3.674, 9.525], [-0.039, 7.281, 9.557], [1.27, 8.102, 9.567], [3.784, 4.514, 9.562], [-1.279, 4.567, 9.562], [0.018, 0.036, 9.638], [1.264, 4.396, 9.591], [3.374, 5.476, 11.474], [-2.684, 8.252, 11.457], [-1.064, 5.879, 11.512], [1.454, 7.622, 11.608], [0.78, 3.555, 11.714], [2.87, 3.213, 11.897], [-0.158, 10.114, 11.962], [-3.162, 6.165, 12.016], [0.277, 1.422, 12.039], [-0.613, 8.004, 12.066], [1.135, 5.615, 12.075], [-1.459, 3.835, 12.112], [-2.737, 8.326, 13.961], [3.238, 5.302, 13.989], [-1.017, 5.901, 13.995], [1.51, 7.725, 14.015], [0.679, 3.52, 13.994], [-0.175, 10.12, 14.131], [-3.129, 6.208, 14.262], [0.264, 1.422, 14.247], [2.79, 3.204, 14.241], [1.114, 5.621, 14.277], [-0.636, 7.991, 14.282], [-1.468, 3.808, 14.273], [1.517, 7.724, 16.034], [3.23, 5.318, 16.021], [-0.177, 10.149, 16.042], [-1.03, 5.919, 16.033], [0.669, 3.512, 16.017], [-2.736, 8.333, 16.011], [-1.462, 3.815, 17.28], [0.244, 1.414, 17.273], [-3.158, 6.226, 17.279], [1.096, 5.622, 17.278], [2.79, 3.214, 17.268], [-0.608, 8.029, 17.279], [1.52, 7.732, 19.013], [3.218, 5.326, 19.007], [-0.188, 10.14, 19.008], [-1.04, 5.927, 19.013], [0.664, 3.517, 19.007], [-2.742, 8.333, 19.004], [-1.464, 3.82, 19.298], [0.239, 1.409, 19.289], [-3.169, 6.227, 19.296], [1.089, 5.624, 19.296], [2.793, 3.216, 19.286], [-0.612, 8.034, 19.295], [1.513, 7.732, 21.32], [3.218, 5.324, 21.311], [-0.191, 10.14, 21.31], [-1.042, 5.925, 21.317], [0.66, 3.517, 21.31], [-2.744, 8.335, 21.307], [-1.468, 3.817, 21.599], [0.24, 1.408, 21.593], [-3.172, 6.229, 21.599], [1.088, 5.622, 21.602], [2.79, 3.216, 21.593], [-0.616, 8.033, 21.598], [1.506, 7.731, 23.338], [3.217, 5.319, 23.327], [-0.188, 10.139, 23.328], [-1.041, 5.932, 23.333], [0.667, 3.517, 23.326], [-2.746, 8.332, 23.325], [-1.466, 3.828, 24.563], [0.228, 1.403, 24.572], [-3.168, 6.223, 24.586], [1.086, 5.624, 24.596], [2.792, 3.211, 24.572], [-0.619, 8.031, 24.589]]}}, {"contact_face": "(001)", "contact_strains_percent": [5.7, -3.5], "area_angstrom2": 46.2, "formula": "B80Cr20N110Nb30", "electron_barrier_eV": 3.15, "hole_barrier_eV": 2.63, "interface_energy_J_per_m2": 2.76, "k_mesh": [6, 4, 1], "largest_force_eV_per_angstrom": 0.313, "relaxation_settled": true, "thickest_mixed_layer_angstrom": 0.0, "contact_atoms": 80, "contact_atoms_over_3.6_angstrom_from_the_semiconductors": 60, "structure_from_the_learned_potential": {"lattice_angstrom": [[2.555, 3.613, 0.0], [-7.665, 7.227, 0.0], [0.515, -2.886, 40.5]], "species": ["Nb", "Nb", "Nb", "Nb", "Nb", "N", "N", "N", "N", "N", "N", "N", "N", "N", "N", "Nb", "Nb", "Nb", "Nb", "Nb", "N", "N", "N", "B", "N", "B", "B", "B", "N", "B", "N", "B", "B", "N", "B", "B", "N", "N", "B", "N", "N", "N", "B", "N", "B", "N", "B", "B", "N", "B", "B", "B", "B", "N", "N", "B", "N", "N", "N", "B", "N", "B", "B", "N", "B", "N", "B", "B", "N", "N", "N", "N", "N", "N", "N", "B", "B", "B", "B", "B", "N", "N", "N", "N", "N", "B", "B", "B", "B", "B", "N", "N", "N", "N", "N", "B", "B", "B", "B", "B", "N", "N", "N", "N", "N", "B", "B", "B", "B", "B", "N", "N", "N", "N", "N", "B", "B", "B", "B", "B", "N", "N", "N", "N", "N", "B", "B", "B", "B", "B", "N", "B", "B", "N", "B", "N", "N", "N", "B", "B", "B", "N", "N", "N", "B", "N", "N", "B", "B", "B", "N", "B", "B", "B", "B", "N", "N", "B", "N", "N", "N", "B", "N", "N", "B", "N", "B", "B", "B", "N", "B", "N", "B", "B", "B", "N", "B", "N", "N", "N", "Nb", "Nb", "Nb", "Nb", "Nb", "N", "N", "N", "N", "N", "N", "N", "N", "N", "N", "Nb", "Nb", "Nb", "Nb", "Nb", "Cr", "Cr", "Cr", "Cr", "Cr", "Cr", "Cr", "Cr", "Cr", "Cr", "Nb", "Nb", "Nb", "Nb", "Nb", "N", "N", "N", "N", "N", "N", "N", "N", "N", "N", "Nb", "Nb", "Nb", "Nb", "Nb", "Cr", "Cr", "Cr", "Cr", "Cr", "Cr", "Cr", "Cr", "Cr", "Cr"], "cartesian_positions_angstrom": [[-6.483, 6.546, -14.188], [0.161, 5.072, -14.177], [-3.432, 7.238, -14.171], [0.674, 2.202, -14.168], [-2.892, 4.353, -14.161], [-1.117, 3.269, -13.955], [1.956, 4.012, -13.949], [-4.702, 5.428, -13.931], [-5.197, 8.349, -13.935], [-1.625, 6.163, -13.928], [-6.482, 6.601, -12.041], [0.166, 5.044, -12.024], [-3.434, 7.223, -12.014], [0.655, 2.23, -12.012], [-2.882, 4.346, -11.988], [-4.796, 5.396, -11.604], [2.018, 4.054, -11.522], [-1.596, 6.188, -11.521], [-5.191, 8.377, -11.439], [-1.125, 3.254, -11.389], [-5.178, 9.903, -9.661], [-5.1, 6.366, -9.603], [-2.543, 2.672, -9.575], [-3.825, 9.111, -9.566], [-2.508, 6.243, -9.527], [1.213, 1.83, -9.48], [-3.826, 5.51, -9.48], [-1.248, 1.839, -9.475], [-0.029, 2.718, -9.482], [-1.257, 5.398, -9.435], [-3.818, 8.139, -8.334], [-5.1, 7.263, -8.316], [-2.539, 7.232, -8.324], [-3.834, 4.508, -8.314], [-2.558, 3.603, -8.306], [2.541, 3.597, -8.299], [-6.409, 8.103, -8.278], [1.283, 4.48, -8.275], [-0.001, 3.604, -8.254], [-1.271, 4.475, -8.254], [-5.106, 6.331, -7.035], [-5.11, 9.915, -7.036], [-3.822, 9.029, -7.027], [-2.56, 2.695, -7.021], [-3.829, 5.422, -7.008], [-2.554, 6.323, -7.024], [1.268, 1.794, -6.991], [-1.275, 1.801, -6.991], [-0.0, 2.701, -6.986], [-1.281, 5.41, -6.991], [-5.106, 7.231, -5.742], [0.002, -0.007, -5.742], [-2.554, 7.229, -5.745], [-3.828, 8.129, -5.754], [-3.836, 4.513, -5.751], [-2.559, 3.608, -5.733], [-6.387, 8.116, -5.743], [1.28, 4.509, -5.736], [-1.285, 4.514, -5.734], [-0.002, 3.616, -5.723], [-5.108, 6.327, -4.474], [-3.831, 5.42, -4.466], [-3.835, 9.038, -4.467], [-5.118, 9.939, -4.472], [1.279, 1.798, -4.461], [-2.561, 6.332, -4.476], [-1.286, 5.422, -4.459], [-1.278, 1.808, -4.458], [-2.562, 2.706, -4.464], [0.003, 2.71, -4.464], [-3.832, 8.13, -3.194], [-1.278, 4.517, -3.194], [-3.832, 4.517, -3.194], [-6.387, 8.13, -3.194], [1.278, 4.517, -3.194], [-5.11, 7.227, -3.194], [-2.555, 3.613, -3.194], [-2.555, 7.227, -3.194], [-7.665, 7.227, -3.194], [0.0, 3.613, -3.194], [-5.11, 6.323, -1.916], [-2.555, 2.71, -1.916], [-2.555, 6.323, -1.916], [-5.11, 9.936, -1.916], [0.0, 2.71, -1.916], [-3.832, 9.033, -1.916], [-1.278, 5.42, -1.916], [-3.832, 5.42, -1.916], [-6.387, 9.033, -1.916], [-1.278, 1.807, -1.916], [-3.832, 8.13, -0.639], [-1.278, 4.517, -0.639], [-3.832, 4.517, -0.639], [-6.387, 8.13, -0.639], [1.278, 4.517, -0.639], [-5.11, 7.227, -0.639], [-2.555, 3.613, -0.639], [-2.555, 7.227, -0.639], [-7.665, 7.227, -0.639], [0.0, 3.613, -0.639], [-5.11, 6.323, 0.639], [-2.555, 2.71, 0.639], [-2.555, 6.323, 0.639], [-5.11, 9.936, 0.639], [0.0, 2.71, 0.639], [-3.832, 9.033, 0.639], [-1.278, 5.42, 0.639], [-3.832, 5.42, 0.639], [-6.387, 9.033, 0.639], [-1.278, 1.807, 0.639], [-3.832, 8.13, 1.916], [-1.278, 4.517, 1.916], [-3.832, 4.517, 1.916], [-6.387, 8.13, 1.916], [1.278, 4.517, 1.916], [-5.11, 7.227, 1.916], [-2.555, 3.613, 1.916], [-2.555, 7.227, 1.916], [-7.665, 7.227, 1.916], [0.0, 3.613, 1.916], [-5.11, 6.323, 3.194], [-2.555, 2.71, 3.194], [-2.555, 6.323, 3.194], [-5.11, 9.936, 3.194], [0.0, 2.71, 3.194], [-3.832, 9.033, 3.194], [-1.278, 5.42, 3.194], [-3.832, 5.42, 3.194], [-6.387, 9.033, 3.194], [-1.278, 1.807, 3.194], [1.279, 4.513, 4.457], [-2.556, 3.616, 4.459], [-0.0, 3.615, 4.46], [-3.838, 4.518, 4.471], [0.005, -0.001, 4.46], [-1.28, 4.521, 4.47], [-6.383, 8.127, 4.47], [-3.832, 8.131, 4.474], [-5.106, 7.224, 4.47], [-2.558, 7.224, 4.467], [-1.267, 1.801, 5.716], [-2.549, 2.703, 5.734], [0.006, 2.704, 5.735], [-5.113, 9.925, 5.738], [-1.274, 5.418, 5.742], [-5.11, 6.326, 5.76], [-2.553, 6.315, 5.749], [1.278, 1.797, 5.738], [-3.836, 5.424, 5.742], [-3.829, 9.036, 5.744], [1.281, 4.502, 6.98], [-2.568, 3.607, 6.994], [0.003, 3.606, 6.992], [-0.002, -0.012, 6.99], [-2.55, 7.228, 7.01], [-3.837, 4.523, 7.021], [-1.286, 4.498, 7.019], [-5.096, 7.224, 7.031], [-6.382, 8.111, 7.037], [-3.826, 8.133, 7.036], [-2.545, 2.658, 8.247], [-1.271, 1.795, 8.249], [0.005, 2.682, 8.278], [-5.123, 9.924, 8.282], [1.268, 1.8, 8.303], [-2.563, 6.31, 8.31], [-1.285, 5.406, 8.311], [-3.819, 9.076, 8.308], [-3.823, 5.422, 8.326], [-5.094, 6.342, 8.337], [-2.536, 3.592, 9.426], [1.248, 4.529, 9.478], [0.033, 3.651, 9.476], [-0.063, 0.039, 9.479], [-2.554, 7.318, 9.476], [-3.787, 4.434, 9.527], [-5.094, 7.314, 9.567], [-1.264, 4.473, 9.582], [-3.822, 8.186, 9.594], [-6.447, 8.094, 9.657], [0.16, 5.066, 11.383], [-6.466, 6.567, 11.426], [-2.875, 4.379, 11.512], [0.743, 2.244, 11.518], [-3.51, 7.207, 11.589], [-1.596, 6.152, 11.987], [1.935, 4.035, 12.006], [-4.706, 5.419, 12.01], [-1.111, 3.239, 12.018], [-5.2, 8.407, 12.037], [-2.9, 4.362, 13.923], [-6.471, 6.547, 13.932], [-3.42, 7.24, 13.925], [0.68, 2.208, 13.942], [0.163, 5.079, 13.952], [1.953, 4.011, 14.167], [-1.61, 6.164, 14.162], [-4.706, 5.436, 14.169], [-1.115, 3.269, 14.177], [-5.203, 8.356, 14.185], [0.675, 2.202, 15.962], [-6.48, 6.537, 15.954], [-3.413, 7.256, 15.944], [-2.908, 4.364, 15.946], [0.162, 5.089, 15.964], [-5.199, 8.34, 17.198], [-4.69, 5.446, 17.194], [-1.627, 6.171, 17.195], [-1.116, 3.281, 17.2], [1.954, 4.005, 17.201], [0.675, 2.196, 18.952], [-6.478, 6.532, 18.949], [-3.412, 7.254, 18.947], [-2.902, 4.364, 18.949], [0.164, 5.087, 18.952], [-5.2, 8.339, 19.231], [-4.689, 5.448, 19.23], [-1.624, 6.171, 19.231], [-1.113, 3.281, 19.234], [1.954, 4.003, 19.235], [0.675, 2.2, 21.263], [-6.478, 6.535, 21.261], [-3.412, 7.257, 21.263], [-2.902, 4.366, 21.265], [0.164, 5.09, 21.265], [-5.201, 8.341, 21.546], [-4.69, 5.45, 21.549], [-1.626, 6.173, 21.551], [-1.115, 3.283, 21.551], [1.952, 4.006, 21.547], [0.672, 2.2, 23.297], [-6.479, 6.537, 23.295], [-3.412, 7.259, 23.297], [-2.903, 4.365, 23.302], [0.16, 5.09, 23.302], [-5.2, 8.344, 24.533], [-4.689, 5.452, 24.542], [-1.624, 6.17, 24.551], [-1.118, 3.279, 24.55], [1.951, 4.005, 24.532]]}, "structure_relaxed_in_r2scan": {"lattice_angstrom": [[2.555, 3.613, 0.0], [-7.665, 7.227, 0.0], [0.519, -2.884, 40.466]], "species": ["Nb", "Nb", "Nb", "Nb", "Nb", "N", "N", "N", "N", "N", "N", "N", "N", "N", "N", "Nb", "Nb", "Nb", "Nb", "Nb", "N", "N", "N", "B", "N", "B", "B", "B", "N", "B", "N", "B", "B", "N", "B", "B", "N", "N", "B", "N", "N", "N", "B", "N", "B", "N", "B", "B", "N", "B", "B", "B", "B", "N", "N", "B", "N", "N", "N", "B", "N", "B", "B", "N", "B", "N", "B", "B", "N", "N", "N", "N", "N", "N", "N", "B", "B", "B", "B", "B", "N", "N", "N", "N", "N", "B", "B", "B", "B", "B", "N", "N", "N", "N", "N", "B", "B", "B", "B", "B", "N", "N", "N", "N", "N", "B", "B", "B", "B", "B", "N", "N", "N", "N", "N", "B", "B", "B", "B", "B", "N", "N", "N", "N", "N", "B", "B", "B", "B", "B", "N", "B", "B", "N", "B", "N", "N", "N", "B", "B", "B", "N", "N", "N", "B", "N", "N", "B", "B", "B", "N", "B", "B", "B", "B", "N", "N", "B", "N", "N", "N", "B", "N", "N", "B", "N", "B", "B", "B", "N", "B", "N", "B", "B", "B", "N", "B", "N", "N", "N", "Nb", "Nb", "Nb", "Nb", "Nb", "N", "N", "N", "N", "N", "N", "N", "N", "N", "N", "Nb", "Nb", "Nb", "Nb", "Nb", "Cr", "Cr", "Cr", "Cr", "Cr", "Cr", "Cr", "Cr", "Cr", "Cr", "Nb", "Nb", "Nb", "Nb", "Nb", "N", "N", "N", "N", "N", "N", "N", "N", "N", "N", "Nb", "Nb", "Nb", "Nb", "Nb", "Cr", "Cr", "Cr", "Cr", "Cr", "Cr", "Cr", "Cr", "Cr", "Cr"], "cartesian_positions_angstrom": [[-6.505, 6.513, -14.222], [0.142, 5.037, -14.188], [-3.442, 7.23, -14.198], [0.651, 2.166, -14.198], [-2.91, 4.318, -14.186], [-1.132, 3.235, -13.938], [1.924, 3.964, -13.947], [-4.705, 5.424, -13.947], [-5.22, 8.319, -13.914], [-1.648, 6.139, -13.913], [-6.512, 6.574, -12.037], [0.161, 5.008, -11.988], [-3.43, 7.241, -12.006], [0.62, 2.168, -12.009], [-2.886, 4.304, -12.012], [-4.76, 5.415, -11.609], [2.029, 4.027, -11.521], [-1.628, 6.16, -11.554], [-5.185, 8.354, -11.422], [-1.152, 3.269, -11.374], [-5.196, 9.906, -9.667], [-5.101, 6.383, -9.62], [-2.531, 2.672, -9.567], [-3.832, 9.145, -9.57], [-2.499, 6.258, -9.527], [1.189, 1.861, -9.485], [-3.811, 5.487, -9.538], [-1.24, 1.854, -9.483], [-0.033, 2.756, -9.474], [-1.26, 5.409, -9.446], [-3.826, 8.155, -8.346], [-5.101, 7.259, -8.349], [-2.532, 7.243, -8.35], [-3.831, 4.518, -8.316], [-2.563, 3.616, -8.321], [2.53, 3.616, -8.29], [-6.413, 8.115, -8.305], [1.284, 4.502, -8.276], [-0.002, 3.631, -8.26], [-1.273, 4.488, -8.256], [-5.108, 6.336, -7.051], [-5.118, 9.921, -7.039], [-3.824, 9.041, -7.044], [-2.557, 2.707, -7.02], [-3.833, 5.428, -7.039], [-2.561, 6.33, -7.031], [1.267, 1.794, -7.006], [-1.272, 1.816, -7.0], [0.009, 2.71, -6.99], [-1.285, 5.426, -7.001], [-5.107, 7.224, -5.762], [-0.006, -0.009, -5.749], [-2.557, 7.227, -5.758], [-3.834, 8.136, -5.759], [-3.832, 4.517, -5.756], [-2.559, 3.612, -5.749], [-6.393, 8.116, -5.744], [1.278, 4.514, -5.736], [-1.281, 4.512, -5.733], [-0.0, 3.612, -5.73], [-5.111, 6.323, -4.476], [-3.833, 5.418, -4.477], [-3.833, 9.032, -4.475], [-5.114, 9.932, -4.473], [1.273, 1.8, -4.47], [-2.56, 6.328, -4.468], [-1.284, 5.423, -4.468], [-1.275, 1.809, -4.464], [-2.556, 2.71, -4.468], [0.002, 2.712, -4.459], [-3.832, 8.13, -3.194], [-1.278, 4.517, -3.194], [-3.832, 4.517, -3.194], [-6.387, 8.13, -3.194], [1.278, 4.517, -3.194], [-5.11, 7.227, -3.194], [-2.555, 3.613, -3.194], [-2.555, 7.227, -3.194], [-7.665, 7.227, -3.194], [0.0, 3.613, -3.194], [-5.11, 6.323, -1.916], [-2.555, 2.71, -1.916], [-2.555, 6.323, -1.916], [-5.11, 9.936, -1.916], [0.0, 2.71, -1.916], [-3.832, 9.033, -1.916], [-1.278, 5.42, -1.916], [-3.832, 5.42, -1.916], [-6.387, 9.033, -1.916], [-1.278, 1.807, -1.916], [-3.832, 8.13, -0.639], [-1.278, 4.517, -0.639], [-3.832, 4.517, -0.639], [-6.387, 8.13, -0.639], [1.278, 4.517, -0.639], [-5.11, 7.227, -0.639], [-2.555, 3.613, -0.639], [-2.555, 7.227, -0.639], [-7.665, 7.227, -0.639], [0.0, 3.613, -0.639], [-5.11, 6.323, 0.639], [-2.555, 2.71, 0.639], [-2.555, 6.323, 0.639], [-5.11, 9.936, 0.639], [0.0, 2.71, 0.639], [-3.832, 9.033, 0.639], [-1.278, 5.42, 0.639], [-3.832, 5.42, 0.639], [-6.387, 9.033, 0.639], [-1.278, 1.807, 0.639], [-3.832, 8.13, 1.916], [-1.278, 4.517, 1.916], [-3.832, 4.517, 1.916], [-6.387, 8.13, 1.916], [1.278, 4.517, 1.916], [-5.11, 7.227, 1.916], [-2.555, 3.613, 1.916], [-2.555, 7.227, 1.916], [-7.665, 7.227, 1.916], [0.0, 3.613, 1.916], [-5.11, 6.323, 3.194], [-2.555, 2.71, 3.194], [-2.555, 6.323, 3.194], [-5.11, 9.936, 3.194], [0.0, 2.71, 3.194], [-3.832, 9.033, 3.194], [-1.278, 5.42, 3.194], [-3.832, 5.42, 3.194], [-6.387, 9.033, 3.194], [-1.278, 1.807, 3.194], [1.277, 4.51, 4.456], [-2.559, 3.613, 4.47], [-0.005, 3.614, 4.463], [-3.833, 4.522, 4.468], [0.0, -0.006, 4.469], [-1.282, 4.519, 4.468], [-6.386, 8.124, 4.471], [-3.828, 8.134, 4.477], [-5.103, 7.227, 4.475], [-2.552, 7.225, 4.479], [-1.278, 1.801, 5.727], [-2.556, 2.708, 5.738], [0.0, 2.706, 5.734], [-5.114, 9.924, 5.742], [-1.276, 5.416, 5.754], [-5.108, 6.328, 5.755], [-2.552, 6.319, 5.754], [1.272, 1.796, 5.748], [-3.833, 5.422, 5.757], [-3.827, 9.031, 5.767], [1.281, 4.51, 6.986], [-2.563, 3.618, 7.008], [-0.0, 3.617, 7.001], [-0.008, -0.011, 7.007], [-2.549, 7.226, 7.04], [-3.837, 4.525, 7.029], [-1.281, 4.514, 7.029], [-5.099, 7.228, 7.044], [-6.389, 8.113, 7.038], [-3.825, 8.135, 7.051], [-2.545, 2.671, 8.255], [-1.274, 1.813, 8.262], [0.008, 2.691, 8.276], [-5.139, 9.917, 8.303], [1.252, 1.803, 8.292], [-2.554, 6.315, 8.317], [-1.284, 5.42, 8.328], [-3.822, 9.062, 8.35], [-3.812, 5.428, 8.356], [-5.102, 6.346, 8.348], [-2.536, 3.586, 9.451], [1.25, 4.551, 9.475], [0.042, 3.65, 9.488], [-0.084, 0.043, 9.49], [-2.533, 7.283, 9.54], [-3.774, 4.437, 9.53], [-5.105, 7.325, 9.578], [-1.252, 4.466, 9.565], [-3.823, 8.179, 9.62], [-6.468, 8.089, 9.666], [0.13, 5.067, 11.376], [-6.458, 6.542, 11.426], [-2.9, 4.347, 11.556], [0.756, 2.213, 11.525], [-3.478, 7.215, 11.615], [-1.602, 6.105, 12.014], [1.902, 3.97, 12.012], [-4.702, 5.428, 12.01], [-1.112, 3.195, 11.992], [-5.229, 8.376, 12.041], [-2.92, 4.328, 13.915], [-6.492, 6.509, 13.917], [-3.422, 7.227, 13.95], [0.651, 2.155, 13.951], [0.15, 5.038, 13.942], [1.934, 3.969, 14.202], [-1.628, 6.121, 14.189], [-4.715, 5.42, 14.201], [-1.13, 3.227, 14.192], [-5.222, 8.316, 14.226], [0.668, 2.169, 15.976], [-6.491, 6.5, 15.97], [-3.419, 7.22, 15.971], [-2.915, 4.325, 15.954], [0.149, 5.055, 15.97], [-5.21, 8.307, 17.207], [-4.702, 5.416, 17.2], [-1.636, 6.14, 17.2], [-1.128, 3.251, 17.204], [1.943, 3.975, 17.207], [0.663, 2.167, 18.948], [-6.491, 6.502, 18.946], [-3.425, 7.226, 18.945], [-2.912, 4.334, 18.943], [0.153, 5.057, 18.947], [-5.214, 8.309, 19.223], [-4.701, 5.419, 19.218], [-1.636, 6.141, 19.218], [-1.125, 3.252, 19.222], [1.941, 3.973, 19.224], [0.663, 2.168, 21.251], [-6.491, 6.503, 21.248], [-3.426, 7.225, 21.246], [-2.913, 4.336, 21.25], [0.152, 5.058, 21.252], [-5.213, 8.31, 21.524], [-4.702, 5.419, 21.523], [-1.637, 6.142, 21.524], [-1.125, 3.252, 21.527], [1.942, 3.974, 21.525], [0.661, 2.17, 23.268], [-6.488, 6.508, 23.264], [-3.421, 7.226, 23.262], [-2.912, 4.336, 23.269], [0.152, 5.059, 23.27], [-5.206, 8.319, 24.494], [-4.7, 5.424, 24.5], [-1.629, 6.143, 24.498], [-1.125, 3.248, 24.515], [1.94, 3.979, 24.501]]}}], "notes_on_the_results": {"notes": ["the search could add or remove atoms at the chemical potentials given, as if from a reservoir, and the interface energy includes what that gained; had the two crystals been their only source, with pure elements left over, the same cells would give 3.98 J/m², or less if those elements reacted in turn"]}, "run_times": ["structure search with the learned potential PET-MAD, 3 runs (240 to 288 atoms): 1,358 to 1,611 s each on 16 vCPUs (AMD EPYC, Intel Xeon).", "r²SCAN relaxation in our DFT code, 3 runs (240 to 288 atoms): 419 to 1,023 s each on 16 vCPUs (AMD EPYC).", "r²SCAN single point in our DFT code (288 atoms): 2,584 s on 16 vCPUs (Intel Xeon).", "r²SCAN single point in our DFT code, 2 runs (240 to 288 atoms): 269 to 272 s each on 16 vCPUs (AMD EPYC)."]}